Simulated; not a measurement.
{"formula": "La10OSe14", "space_group": "I4_1/acd", "property": "a calculation that gave no result", "of": "relaxed structure and ground state", "method": {"name": "SCAN", "program": "VASP 6.6.1", "in_general": "The crystal is relaxed with density functional theory in VASP, a plane-wave PAW code, using SCAN, a meta-GGA functional, with spin. DFT starts from a learned potential's guess (PET-MAD or PET-OMat) where that lies near the starting structure, and from the starting structure too where the guess goes far. A few collinear magnetic orders are tried wherever a moment survives, and the relaxation keeps the starting symmetry unless such an order lowers it. All this is at 0 K, for perfectly ordered crystals, without zero-point energy, spin–orbit coupling, a Hubbard U or long-range dispersion forces. VASP gives the energies, forces and stresses, and our own optimiser moves the atoms and the cell, with the stress corrected for the finite cutoff."}, "notes": ["Its times may leave out other runs that it had begun."], "structure": {"relaxed_in": null, "starting_structure": "a measured one from the Crystallography Open Database", "before_relaxation": {"space_group": "I4_1/acd", "origin_choice": 2, "cell": {"a": 15.92, "c": 21.065}, "sites": [["La", "16f", 0.1333, 0.3833, 0.125], ["La", "32g", 0.0043, 0.3796, 0.3096], ["La", "32g", 0.13, 0.0269, 0.0472], ["O", "8a", 0, 0.25, 0.375], ["Se", "16e", 0.3552, 0, 0.25], ["Se", "32g", 0.0219, 0.1187, 0.5012], ["Se", "32g", 0.0391, 0.071, 0.1717], ["Se", "32g", 0.1578, 0.0705, 0.9073]]}}, "notes_on_the_results": {"notes": ["It was stopped before it finished."]}, "run_times": {"this_calculation": ["The learned potential PET-MAD, first guess at the structure, which DFT may not use (100 atoms): 20 s on 4 vCPUs (AMD EPYC).", "VASP, SCAN single point, unfinished (100 atoms, 4 k-points, spin-polarised, light settings): 6.0 h on 16 vCPUs (AMD EPYC).", "Together these used 96 vCPU-hours."]}}